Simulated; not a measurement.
{"formula": "Zn2RhF8", "space_group": "C2/m", "property": "magnetic ground state among collinear orders", "method": {"name": "r²SCAN", "program": "dft", "known_error": "On insulators without a U in our tests, it told rightly whether a magnet has a net moment or is an antiferromagnet in 124 of 135, missed measured ordered moments by 0.4 μB on average, and gave an order to 9 of 22 that really have none. Its competing phases and elements may have used one too. Put on one zero, their energies agreed within 0.13 meV per atom in nine of ten, but about one magnetic run in fifty ended in another state."}, "notes": ["The moments are spins alone, and a site's is that within a sphere whose radius is about 0.4 of its atom's shortest bond. That holds only a third to three quarters of a 4d or 5d ion's spin.", "A label such as F3 counts that element's sites, in the structure's order."], "caution": "Some of these results are doubtful; see the notes after them.", "structure": {"cell": {"a": 9.241, "b": 6.808, "c": 4.186, "beta": 91.65}, "sites": [["Zn", "4i", 0.3786, 0, 0.2384], ["Rh", "2a", 0, 0, 0], ["F", "4i", 0.1723, 0, 0.281], ["F", "4i", 0.4051, 0, 0.7411], ["F", "8j", 0.0998, 0.2, 0.7765]], "relaxed_in": "r²SCAN", "starting_structure": "a calculated one from the Alexandria database"}, "values": {"magnetic_order": "ferromagnetic", "kind_of_order_is_decided_in_this_method": false, "net_moment_μB_per_formula_unit": 1.0, "magnetisation_T": 0.089, "site_moments_μB": {"Rh": 0.56, "F3": 0.06}, "list_of_orders_from_another_structure_or_filling": [{"order": "spins opposed in all of the Rh–Rh pairs at 4.19 Å and half at 5.70 Å", "energy_meV_per_magnetic_atom": -4.3}, {"order": "spins opposed in none of the Rh–Rh pairs at 4.19 Å and half at 5.70 Å", "energy_meV_per_magnetic_atom": -3.6}, {"order": "spins opposed in all of the Rh–Rh pairs at 4.19 Å and none at 5.70 Å", "energy_meV_per_magnetic_atom": -1.5}, {"order": "spins opposed in all of the Rh–Rh pairs at 4.19 Å and all at 5.70 Å", "energy_meV_per_magnetic_atom": -0.9}, {"order": "parallel spins", "energy_meV_per_magnetic_atom": 0}]}, "ground_state": {"method": "r²SCAN", "program": "dft", "energy_above_hull_meV_per_atom": 55}, "notes_on_the_results": {"notes": ["By their coarse meshes of k-points, the list's energies can be several meV off.", "The runs in the list of orders had another structure, spin state or filling of the orbitals than the ground state, so their energies don't measure the coupling of its spins.", "The magnetic order is undecided, since the lowest states are too close to rank with confidence. One of them has opposed spins and no net moment, and the values are for another.", "This is the lowest state found from seven collinear starts. The list's distances and energies, per Rh, are from rougher runs with fewer k-points, on the structure to which parallel spins first relaxed. With the two compared states relaxed and with the full k-points, the best other state (spins opposed in none of the pairs at 4.19 Å and half at 5.70 Å) lies 0.3 meV per Rh higher. The gap depends on the order: in r²SCAN and on the same k-points, another state, with opposed spins and no net moment, has a gap that is 0.06 eV wider. The list leaves out further states, from +0.6 up.", "Parallel spins gain 59 meV per Rh by a distortion that changes the crystal's symmetry, to which an opposed order led, and the comparison allows for that.", "Without a U, the gap in r²SCAN of a compound with moments on an open d shell can be several times too narrow.", "The ground state leaves out spin–orbit coupling, which is strong on Rh, and can change or remove the moments, and with them the order and any gap."]}}